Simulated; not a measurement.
{"formula": "La6In2Sb", "space_group": "P-62m", "property": "orbital make-up of the electronic states", "method": {"name": "r²SCAN, with Löwdin's projections of the states", "program": "our DFT code", "known_error": "In our tests on 61 crystals, our DFT code and VASP agreed within 0.05 eV on a centre and 1 point on a share nine times in ten, but another choice of orbitals often changes a share by 10 to 60% of itself, and typically moves a centre by 0.1 eV, or by 0.3 for an early metal's d and 0.7 for a metal's p."}, "notes": ["Our DFT code projects the states on free atoms' orbitals, made orthogonal by Löwdin's method, and our own script averages over energy, so counts and shares are approximate.", "A shell's centre is the mean energy of the middle 80% of its filled states, over all its element's atoms, and its marks are the means around their 10% and 90% points. Its count includes its share of the bonds, so a formally empty shell has one too.", "Energies are from the Fermi level, and states are counted down to −12 eV, or −17 for La 5d, In 5s, In 5p, Sb 5s and Sb 5p. A shell may have gaps between its marks, so its centre is a mean and needn't be a level. Weight in a distant band can pull a mark far out, and the centre too.", "Densities of states are of both spins, and are converged to about 5%, except beside narrow peaks and in dips. Those at the Fermi level are averaged over about 0.1 eV, so beside a steep edge they take in its tail.", "The rest of the states lies in shells that aren't named, such as most elements' outer s, or in no orbital, as between the atoms. Most metals' empty p shells aren't projected on, so their neighbours' counts and shares take in part of that weight.", "The d shell of La is wide enough to take in part of the neighbours' states, so its weight in the filled states and at the Fermi level can be too high.", "The f shell of La is empty in the free atom, so its count is mixed in from other states, and its weight in the filled states and at the Fermi level depends much on the projection.", "These states are calculated without spin–orbit coupling, which would split In 5p and Sb 5p.", "The remaining notes are on the crystal's structure and ground state.", "r²SCAN can give a metal moments that are too large, or that the real one lacks, and can choose the wrong order."], "values": {"filled_shells": {"La 5d": {"electrons_per_atom": 2.1, "centre_eV": -1.28, "lower_mark_eV": -4.1, "upper_mark_eV": -0.2}, "La 4f": {"electrons_per_atom": 0.1, "centre_eV": -0.95, "lower_mark_eV": -3.3, "upper_mark_eV": -0.1}, "In 5s": {"electrons_per_atom": 1.2, "centre_eV": -5.07, "lower_mark_eV": -5.5, "upper_mark_eV": -4.1}, "In 5p": {"electrons_per_atom": 2.2, "centre_eV": -1.0, "lower_mark_eV": -1.9, "upper_mark_eV": -0.3}, "Sb 5s": {"electrons_per_atom": 1.5, "centre_eV": -9.48, "lower_mark_eV": -9.6, "upper_mark_eV": -9.3}, "Sb 5p": {"electrons_per_atom": 3.6, "centre_eV": -2.86, "lower_mark_eV": -3.4, "upper_mark_eV": -1.7}}, "states_at_the_fermi_level_per_eV_per_atom": 0.82, "mean_states_per_eV_per_atom_in_ranges_from_the_fermi_level": {"−1.5 to 0 eV": 1.08, "−0.3 to 0 eV": 0.9, "0 to 0.3 eV": 0.8, "0 to 1.5 eV": 1.32}, "shares_at_the_fermi_level_percent": {"La 5d": 66, "In 5p": 16, "La 4f": 7, "Sb 5p": 2, "In 5s": 1, "the rest": 8}, "states_at_the_fermi_level_per_eV_per_atom_of_its_element": {"La 5d": 0.81, "La 4f": 0.087, "In 5s": 0.019, "In 5p": 0.6, "Sb 5s": 0.023, "Sb 5p": 0.14}}, "structure": {"cell": {"a": 8.863, "c": 4.616}, "sites": [["La", "3f", 0.2662, 0, 0], ["La", "3g", 0.6022, 0, 0.5], ["In", "2c", "1/3", "2/3", 0], ["Sb", "1b", 0, 0, 0.5]], "relaxed_in": "r²SCAN", "starting_structure": "a calculated one from the Alexandria database"}, "ground_state": {"method": "r²SCAN", "program": "our DFT code", "energy_above_hull_meV_per_atom": 30, "magnetic_order": "ferromagnetic"}, "notes_on_the_results": {"notes": ["Within 1.5 eV of the Fermi level the density of states, per eV and atom and averaged over about 0.1 eV, is highest (3.28) at the upper end of that range. Within 1.5 eV of the Fermi level it is lowest (0.78) at the lower end of that range."]}, "run_times": {"this_property": ["Our DFT code, r²SCAN single point with density of states (9 atoms, 200 k-points, 1,134-point k-mesh for the density of states, spin-polarised): 1.8 min on 16 vCPUs (AMD EPYC)."]}}